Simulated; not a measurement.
{"stack_from_the_bottom_up": "Ir(111) | 4 atomic planes of Ru(0001) | Ir(111)", "subject": "The electrical resistance and the adhesion of a thin crystalline layer between two conductors, as at the floor of a via in a chip's wiring.", "series": ["Conductors on both sides of 4 atomic planes of Ru(0001) (what changes is the conductor, and with it the match of the lattices)", "Films of Ru(0001) between two crystals of Ir(111) (what changes is the film's thickness)", "Liners between two crystals of Ir(111) (what changes is the liner, which is one sheet, a film of about 1 nm, or a few such films)"], "method": {"structure": "Plane-wave PAW r²SCAN in our DFT code, at 0 K, with a smooth cutoff centred on 570 eV and no spin–orbit coupling. The slab has 56 atoms and 26 Å², with vacuum beyond it and a dipole correction. Its crystals share one plane lattice, at which each bulk was relaxed along the normal. Each lead's outer planes keep that bulk's spacing, and the upper ones move as one block. The rest was relaxed with 28 k-points in the plane and 0.2 eV of Gaussian smearing, without spin.", "search": "The learned potentials PET-MAD-XS and PET-MAD proposed forms, in 360 relaxations and short anneals. Those varied each crystal's translation and twin, and the number of each lead's atoms at its face (by whole formula units), which come from or go to its bulk. 2 of 2 independent searches ended within 0.01 J/m² of PET-MAD's lowest. r²SCAN relaxed 6 forms, and the lowest that kept both leads' crystals whole is given. The faces, their terminations and orientation, and the repeat were chosen, and not searched. The interfaces were kept sharp, so mixing and reaction weren't tried.", "resistance": "Landauer transmission at zero bias between two semi-infinite perfect crystals, from plane-wave PAW DFT in our DFT code, in r²SCAN, PBEsol, LAK (the meta-GGA of Lebeda, Aschebrock and Kümmel) and PBEsol+SOC (with spin–orbit coupling), all on one structure. The junction's potential comes from a slab of 96 atoms, with about 15 Å or more of each crystal, k-points that span 38 Å or more, a Gaussian smearing of 0.1 eV and no search for lower electronic states. Each crystal's potential comes from a bulk run of its own. The plane waves fade out smoothly around 570 eV in r²SCAN, 360 eV in PBEsol, 570 eV in LAK and 360 eV in PBEsol+SOC. The conductance per area, G, is averaged over the electrons' energies at 300 K, with the atoms at rest, and is summed over 202 inequivalent k-points in r²SCAN, on a fixed mesh of 20×20. With G₁ and G₂ the perfect crystals' ballistic conductances, the specific resistance is 1/G − (1/G₁ + 1/G₂)/2, a formula that takes the arriving electrons' directions to be randomised. 1 fΩ m² is 10⁻¹⁵ Ω m².", "adhesion": "The work of adhesion parts two materials. A bare lead is left with a perfect, pure face, for which any atoms come from or go to its bulk, and a film stays on its other side. The stack has the same layers from both ends, so only its upper side was parted. Each half keeps the stack's plane lattice, and was shaken and relaxed by r²SCAN, with no search for reconstructions. The energies are single points with 66 k-points and 0.15 eV of smearing, extrapolated to none, each with a search for lower electronic states, which tries other magnetic orders in r²SCAN only. PBEsol and RPBE use r²SCAN's structures, scaled evenly to their own mean volume of the two leads."}, "checks_and_errors": {"resistance": "This method missed its lab check. On sharp joins of 27 pairs of elemental metals, the main method differed from the resistances measured in cold, mostly sputtered multilayers by a factor of 1.8 on average, with 16 too high, and several off by over threefold. A magnet counted by a quarter of the sum of its two spins' resistances. Without the 4 pairs that mix most in those samples the mean factor was 1.6. Where two pairs' measurements differ by over 75%, it ordered them rightly 83% of the time. Through a layer of h-BN it was many orders of magnitude under the one measurement, whose transferred sheet may not have been in clean contact. We found no usable measurement for a conducting liner, a residue or a compound's join. As a second code, SIESTA with TBtrans repeated 88 of our smaller junctions in PBEsol, on the same structures and by the same formula. Of those, 53 had a liner or residue, and 81 were drawn at random. It gave no result on 2 more. It hadn't finished 2 more. Our DFT code's whole resistance differed from SIESTA's by a median 1.9%, and by at most 17%.", "adhesion": "Works of adhesion missed our lab check, on 12 similar pairs, nearly all with Cu. Clean cells at 0 K differed from the measurements, most of which were made hot, by 99% of their size on average (10 too high).", "our_tests_of_these_stacks": "In 12 stacks, longer leads with refined k-points moved the resistance by under 4%, but by 9% through graphene. In eight, denser k-points moved the work by under 1%. Relaxing 4 Å more of each lead moved the work by up to 3%, and the resistance by up to 4% in six joins and by 5, 9 and 21% through three crystalline films. In 11 such stacks drawn at random, a search of twice the effort from another seed found a form over 0.01 J/m² lower once, by 0.08 J/m². The match matters more: Mo(001) | TiN(001) | Mo(001) had about three times the resistance and twice the adhesion with Mo[100] along TiN[110], atom for atom, as with their cube axes aligned, at 8:9 cells.", "limits": "The film has no vacancies or grain boundaries, and its atoms are at rest, so it lacks a real film's own resistivity, and its resistance needn't rise with its thickness. A real liner is often amorphous, off its formula or oxidised. A small repeat has no widely spaced misfit dislocations, and fixes the crystals' orientation and strain."}, "layers_in_r²SCAN": {"lower Ir": {"crystal": "fcc", "surface_cells": 4, "principal_strains_in_the_plane_percent": [-0.2, -0.2], "strain_along_the_normal_percent": 0.1}, "Ru": {"crystal": "hcp", "surface_cells": 4, "principal_strains_in_the_plane_percent": [0.4, 0.4], "height_from_its_lowest_atom_to_its_highest_A": 6.35, "mean_and_largest_distance_of_an_atom_from_its_crystal's_site_A": [0.01, 0.02], "least_angle_between_its_closest_rows_and_those_of_the_crystal_below_deg": 0}, "upper Ir": {"crystal": "fcc", "surface_cells": 4, "principal_strains_in_the_plane_percent": [-0.2, -0.2], "strain_along_the_normal_percent": 0.1, "least_angle_between_its_closest_rows_and_those_of_the_crystal_below_deg": 0, "orientation": "the lower lead's"}, "atoms_added_to_the_lower_and_the_upper_lead's_perfect_face": [0, 0]}, "resistance": {"by_method": {"r²SCAN": {"specific_resistance_fOhm_m2": 0.381, "conductance_per_fOhm_m2": 1.094, "perfect_crystal's_ballistic_conductance_per_fOhm_m2": 1.88, "percent_of_channels_reflected": 41.7, "change_in_the_resistance_on_every_other_k_point_percent": -1.5}, "PBEsol": {"specific_resistance_fOhm_m2": 0.368, "conductance_per_fOhm_m2": 1.116, "perfect_crystal's_ballistic_conductance_per_fOhm_m2": 1.9, "percent_of_channels_reflected": 41.1, "change_in_the_resistance_on_every_other_k_point_percent": -3.4}, "LAK": {"specific_resistance_fOhm_m2": 0.386, "conductance_per_fOhm_m2": 1.079, "perfect_crystal's_ballistic_conductance_per_fOhm_m2": 1.85, "percent_of_channels_reflected": 41.6, "change_in_the_resistance_on_every_other_k_point_percent": -2.2}, "PBEsol+SOC": {"specific_resistance_fOhm_m2": 0.425, "conductance_per_fOhm_m2": 1.027, "perfect_crystal's_ballistic_conductance_per_fOhm_m2": 1.82, "percent_of_channels_reflected": 43.7, "change_in_the_resistance_on_every_other_k_point_percent": 4.7}}, "range_across_methods_as_percent_of_their_mean": 14.5, "what_it_adds_to_a_via_of_10_by_10_nm_in_r²SCAN_ohm": 3.81}, "adhesion": {"Ru | upper Ir": {"work_of_adhesion_J_m2": {"r²SCAN": 5.47, "PBEsol": 5.84, "RPBE": 4.6}, "work_functions_of_the_parted_faces_in_r²SCAN_eV": {"lower half": 4.99, "upper half": 5.57}}}, "the_last_work_in_two_codes_by_r²SCAN_on_the_relaxation's_k_points_J_m2": {"VASP": 5.48, "our DFT code": 5.48}, "with_copper_for_comparison": {"Cu(111) | 4 atomic planes of Ru(0001) | Cu(111)": {"specific_resistance_fOhm_m2": {"r²SCAN": 1.09, "PBEsol": 1.11, "LAK": 1.06}, "work_of_adhesion_J_m2": {"r²SCAN": 3.29, "PBEsol": 3.53, "RPBE": 2.54}}}, "bonds_and_charges_in_r²SCAN": {"lower Ir | Ru": {"spacing_of_the_two_first_layers_A": 2.17, "their_ranges_of_heights_A": [0.0, 0.0], "pairs_of_the_two_materials": {"Ir-Ru": {"shortest_A": 2.68, "within_3.43_A": {"per_nm2": 47.0, "mean_A": 2.68}}}, "atoms_at_the_interface": {"lower Ir": {"Ir": {"atoms": 4, "mean_bader_charge_e": -0.11}}, "Ru": {"Ru": {"atoms": 4, "mean_bader_charge_e": 0.11}}}}, "Ru | upper Ir": {"spacing_of_the_two_first_layers_A": 2.17, "their_ranges_of_heights_A": [0.0, 0.0], "pairs_of_the_two_materials": {"Ru-Ir": {"shortest_A": 2.68, "within_3.43_A": {"per_nm2": 47.0, "mean_A": 2.68}}}, "atoms_at_the_interface": {"Ru": {"Ru": {"atoms": 4, "mean_bader_charge_e": 0.11}}, "upper Ir": {"Ir": {"atoms": 4, "mean_bader_charge_e": -0.11}}}}, "the leads' deeper relaxed planes": {"lower Ir": {"Ir": {"atoms": 8, "mean_bader_charge_e": -0.01}}, "upper Ir": {"Ir": {"atoms": 8, "mean_bader_charge_e": -0.01}}}, "net_bader_charge_e_per_nm2": {"lower Ir": -1.8, "Ru": 3.7, "upper Ir": -1.8}}, "structure": {"about": "The relaxed slab. Its first 8 atoms and its next 8 are perfect crystal, which the lower and the upper lead continue.", "cell_A": [[5.428, 0.0, 0.0], [-2.714, 4.7008, 0.0], [0.0, 0.0, 42.0]], "atoms_A": [["Ir", 0.0, 3.134, 8.722], ["Ir", 1.357, 0.783, 8.722], ["Ir", 2.714, 3.134, 8.722], ["Ir", 4.071, 0.783, 8.722], ["Ir", -1.357, 3.917, 6.5], ["Ir", 0.0, 1.567, 6.5], ["Ir", 1.357, 3.917, 6.5], ["Ir", 2.714, 1.567, 6.5], ["Ir", -1.354, 2.348, 32.779], ["Ir", 0.003, -0.002, 32.779], ["Ir", 1.36, 2.348, 32.779], ["Ir", 2.717, -0.002, 32.779], ["Ir", 0.003, 1.565, 35.001], ["Ir", -1.354, 3.915, 35.001], ["Ir", 2.717, 1.565, 35.001], ["Ir", 1.36, 3.915, 35.001], ["Ir", 4.071, 0.782, 15.401], ["Ir", 2.714, 3.133, 15.401], ["Ir", 1.357, 0.782, 15.401], ["Ir", 0.0, 3.133, 15.401], ["Ir", 2.715, 1.567, 13.149], ["Ir", 1.358, 3.917, 13.149], ["Ir", 0.001, 1.567, 13.149], ["Ir", -1.356, 3.917, 13.149], ["Ir", 1.359, 2.349, 10.922], ["Ir", 2.716, -0.001, 10.922], ["Ir", -1.355, 2.349, 10.922], ["Ir", 0.002, -0.001, 10.922], ["Ru", 0.001, -0.002, 17.575], ["Ru", 2.715, -0.002, 17.575], ["Ru", 1.358, 2.348, 17.575], ["Ru", -1.356, 2.348, 17.575], ["Ru", 1.359, 0.782, 19.688], ["Ru", 4.073, 0.782, 19.688], ["Ru", 2.716, 3.132, 19.688], ["Ru", 0.002, 3.132, 19.688], ["Ru", 0.001, 0.0, 21.814], ["Ru", 2.715, 0.0, 21.814], ["Ru", 1.358, 2.35, 21.814], ["Ru", -1.356, 2.35, 21.814], ["Ru", 1.358, 0.783, 23.926], ["Ru", 4.072, 0.783, 23.926], ["Ru", 2.715, 3.134, 23.926], ["Ru", 0.001, 3.134, 23.926], ["Ir", 2.716, -0.001, 26.1], ["Ir", 1.359, 2.35, 26.1], ["Ir", 0.002, -0.001, 26.1], ["Ir", -1.355, 2.35, 26.1], ["Ir", 1.359, 3.916, 28.353], ["Ir", 2.716, 1.565, 28.353], ["Ir", -1.355, 3.916, 28.353], ["Ir", 0.002, 1.565, 28.353], ["Ir", 2.715, 3.133, 30.578], ["Ir", 4.072, 0.783, 30.578], ["Ir", 0.001, 3.133, 30.578], ["Ir", 1.358, 0.783, 30.578]]}, "run_times": ["r²SCAN relaxation of a bulk crystal, in our DFT code, 2 runs (1 to 2 atoms): 6 to 9 s each on 8 vCPUs (AMD EPYC).", "r²SCAN relaxation of the bulk crystals on their common plane lattice, in our DFT code (1 atoms): 34 s on 8 vCPUs (AMD EPYC).", "search for the stack's forms with the learned potentials PET-MAD-XS and PET-MAD, 2 runs (56 atoms): 124 to 193 s each on 16 vCPUs (AMD EPYC, Intel Xeon).", "r²SCAN relaxation of the stack, in our DFT code, 6 runs (56 atoms): 185 to 272 s each on 16 vCPUs (AMD EPYC).", "r²SCAN single point, in our DFT code, 3 runs (20 to 56 atoms): 358 to 1,106 s each on 16 vCPUs (AMD EPYC).", "r²SCAN relaxation of one of the parted halves, in our DFT code, 2 runs (20 to 36 atoms): 34 to 72 s each on 16 vCPUs (AMD EPYC).", "PBEsol relaxation of a bulk crystal, in our DFT code (1 atoms): 5 s on 8 vCPUs (AMD EPYC).", "PBEsol single point, in our DFT code, 2 runs (20 to 36 atoms): 203 to 262 s each on 16 vCPUs (AMD EPYC, Intel Xeon).", "RPBE relaxation of a bulk crystal, in our DFT code (1 atoms): 5 s on 8 vCPUs (AMD EPYC).", "RPBE single point, in our DFT code, 2 runs (20 to 36 atoms): 141 to 220 s each on 16 vCPUs (AMD EPYC).", "PBEsol single point, in our DFT code (56 atoms): 30 s on one H200.", "RPBE single point, in our DFT code (56 atoms): 27 s on one H200.", "r²SCAN transmission in our DFT code (96 atoms): 50 s on one H200.", "PBEsol transmission in our DFT code (96 atoms): 46 s on one H200.", "LAK transmission in our DFT code (96 atoms): 48 s on one H200.", "PBEsol+SOC transmission in our DFT code (96 atoms): 131 s on one H200."]}